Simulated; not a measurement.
{"fragment": "TiF4", "formula": "TiF4", "covered_by": "Al*, 24 in the cell, or 17.1 a nm²", "face": "Al₃Ti(110)", "about": "Part of a network of reactions for the thermal atomic layer deposition of Al3Ti on itself. The slab was cut from the crystal at rev-vdW-DF2's lattice (a = 3.833, c = 8.610 Å), and is 8.1 Å thick, with its lowest 57% of atoms held and Al outermost. In rev-vdW-DF2 it had the lowest surface energy of 23 endings of 9 low-index faces that aren't polar, each in its smallest cell, at chemical potentials midway between those of the film's equilibria with its two neighbouring solids. In rev-vdW-DF2's tests of this slab with Cl, CO and an adatom, a finer k-mesh than the energies' moved an energy of adsorption by up to 0.03 eV (1.9%), a wider cell (where the site was the same) by 0.007 eV (0.5%), and more held layers by 0.07 eV (4.5%), where the percentages are of those energies' mean size.", "method": "Plane-wave PAW DFT in our DFT code. rev-vdW-DF2 made the structures and vibrations, from starts that learned potentials proposed, and r²SCAN+rVV10, optB88-vdW and RPBE are single points on those structures. optB88-vdW is close kin to rev-vdW-DF2, so their agreement shows little. RPBE has no dispersion, so it binds large fragments too weakly, to the slab and to each other. A star marks what is adsorbed. Energies are electronic, with no zero-point energy unless they say so. PET-MAD ran with D3 dispersion. The slab is Al66Ti18, with its lowest 48 atoms held, in a cell of 1.40 nm² by 30 Å, with a dipole correction. Its k-mesh is 2×2 shifted for structures and 3×3 shifted for energies, which are extrapolated from a Gaussian smearing of 0.2 eV. Each energy had a search for lower electronic states. rev-vdW-DF2's also tested for a magnet, and the other methods have spin only where it found one. In a bond or a structure the slab's atoms are marked (s) and the layer's (l), and z is from the slab's highest atom under the layer alone. Atoms count as bonded within 1.22 times the sum of their covalent radii plus 0.1 Å, and hollows of different stacking aren't told apart. Wavenumbers are with the slab held still, so by the reduced mass the stretch of a bond to one of its atoms is too low, by up to about half where that atom is much the lighter. The layer is held still too, so the stretch of a heavy atom's bond to one of its light atoms can be several times too low. The layer serves as the surface. Its atoms stay near their places in the lowest arrangement found in which all touch the slab, and none of the slab's moves by over about 1.8 Å. Each energy is taken against that layer alone. Whatever the equation names is added to the whole layer. Whether such a layer would form, or last at a process's temperature, isn't tested here.", "the_layer_alone_in_rev-vdW-DF2": {"copies_by_their_bonds": {"Al to 1 Al": 12, "Al to 5 Al": 6, "Al to 4 Al and 1 Ti": 6}, "contacts_of_bonding_length_between_copies": {"Al–Al": 72}}, "known_errors": ["Against 9 binding energies of H, O and small molecules on Ru, Rh and Ir, derived from measurements, the mean absolute error was 0.33 eV (29% of the mean size) in rev-vdW-DF2, 0.49 (43%) in r²SCAN+rVV10, 0.33 (29%) in optB88-vdW and 0.29 (25%) in RPBE. In rev-vdW-DF2, all of them were too strong. RPBE's error is mostly that of NH₃ and two alkanes, which it binds too weakly or not at all. In rev-vdW-DF2, 7 differences between them of over 0.2 eV (0.61 on average) were 25% off, and 100% had the right sign. So rev-vdW-DF2 missed our pass mark (0.2 eV and 25%, with differences under 50% off and 85% right in sign). Trends between faces are barely tested. No measured case had a halogen, a precursor or a large ligand, or was on Mo or a compound.", "In all 26 whole reactions that were checked against tabulated enthalpies (of metal halides, carbonyls and RuO₄), all four methods put the way from the gaseous precursor to the film too far uphill, by a mean 1.6 to 1.9 eV a molecule (47% to 57% of the mean size). Their spread doesn't show this error, and how it's shared among the steps is unknown.", "That check is of clean faces. Among spectators only two values were checked, water's binding among O on Ru and CO's barrier to burning among O on Rh (with 0.44 of a layer, against the measured 0.5), and the mean absolute error was 0.18 eV (20% of the mean size) in rev-vdW-DF2, 0.33 (37%) in r²SCAN+rVV10, 0.18 (21%) in optB88-vdW and 0.27 (30%) in RPBE. These are too few for a pass.", "A lower arrangement may exist. A fragment that is no step's reactant has seldom had such a start.", "Of 161 random states and tops on covered faces, a search twice as long from another seed found one lower by over 0.1 eV for 29 (18%), by 1.12 eV at most, and only a higher one for 25. It found one for 1 of the 2 that had none.", "In 14 random cases with no spin in the narrower cells, VASP's r²SCAN+rVV10 gave the saddles' heights over their two ends within 0.008 eV of this program's on average (1.0% of their mean size), and 0.04 eV at worst."], "search": "The learned potential PET-MAD relaxed 112 starts, and then 96 changes to the lowest. The starts brought the free molecule down onto the layer, so a lower form may lie behind a barrier. Another learned potential relaxed the lowest again, with more starts. DFT relaxed 6 of the proposed structures. The given state is from one that was taken from the path of a step.", "reaction": "TiF4(g) → TiF4*", "its_energy_eV": {"covered": {"rev-vdW-DF2": -0.4, "r²SCAN+rVV10": -0.76, "optB88-vdW": -0.58, "RPBE": 0.07, "range": "0.83 eV, 183% of their mean size (0.36 eV without RPBE)", "signs": "differ, but only by RPBE's"}, "clean": {"rev-vdW-DF2": -2.34, "r²SCAN+rVV10": -2.68, "optB88-vdW": -2.48, "RPBE": -1.24}}, "rise_from_the_clean_face_eV": {"rev-vdW-DF2": 1.94, "r²SCAN+rVV10": 1.92, "optB88-vdW": 1.89, "RPBE": 1.31, "range": "0.63 eV, 36% of their mean size (0.05 eV without RPBE)", "signs": "agree"}, "in_rev-vdW-DF2": {"bonded": "F to 1 Al (×2)", "bonded_on_the_clean_face": "Ti to 4 Al and 1 Ti; F to 1 Al (×4)", "bonds_to_the_slab_Å": {"F2–Al(l)": [1.87], "F3–Al(l)": [1.87]}, "own_bonds_Å": {"Ti1–F2": 1.97, "Ti1–F3": 1.97, "Ti1–F4": 1.78, "Ti1–F5": 1.78}, "bader_charge_e": -0.99, "bader_charges_e": {"Ti1": 2.03, "F2": -0.87, "F3": -0.87, "F4": -0.65, "F5": -0.64}, "work_function_eV": {"the_layer_alone": 4.32, "with_it": 4.46}, "moment_of_the_cell_μB": 0.92, "structure_Å": "Ti1 0.00 0.00 6.14; F2 1.31 0.42 4.73; F3 -1.31 0.42 4.73; F4 0.00 -1.74 6.52; F5 0.00 1.25 7.41; Al(l) 1.44 0.70 2.89; Al(l) -1.43 0.71 2.88"}, "notes": ["TiF4* is bound differently on the clean face (Ti to 4 Al and 1 Ti; F to 1 Al (×4)), so the two faces' values are of unlike states."], "run_times": ["a search for a fragment's layers with the learned potential PET-MAD (114 atoms): 1,811 s on 16 vCPUs (AMD EPYC).", "anneals by molecular dynamics, and relaxations with a learned potential, and not DFT (108 atoms): 63 s on one shared H100.", "relaxations with a learned potential, and not DFT, 2 runs (108 to 113 atoms): 2 to 10 s each on one shared H100.", "rev-vdW-DF2 relaxation of a slab in our DFT code, 9 runs (108 to 113 atoms): 74 to 917 s each on 16 vCPUs (AMD EPYC, Intel Xeon).", "rev-vdW-DF2 single point on a slab in our DFT code, with a search for lower electronic states, 3 runs (108 atoms): 25 to 234 s each on 16 vCPUs (AMD EPYC).", "a search for a fragment's poses with the learned potential PET-MAD (113 atoms): 467 s on 16 vCPUs (AMD EPYC).", "r²SCAN+rVV10 single point on a slab in our DFT code, with a search for lower electronic states (108 atoms): 122 s on 16 vCPUs (AMD EPYC).", "optB88-vdW single point on a slab in our DFT code, with a search for lower electronic states (108 atoms): 81 s on 16 vCPUs (Intel Xeon).", "RPBE single point on a slab in our DFT code, with a search for lower electronic states (108 atoms): 51 s on 16 vCPUs (Intel Xeon).", "rev-vdW-DF2 single point on a slab in our DFT code, with a search for lower electronic states (113 atoms): 390 s on 32 vCPUs (Intel Xeon).", "rev-vdW-DF2 force constants of an adsorbate by finite differences in our DFT code (113 atoms): 1,303 s on 16 vCPUs (Intel Xeon).", "r²SCAN+rVV10 single point on a slab in our DFT code, with a search for lower electronic states (113 atoms): 1,071 s on 32 vCPUs (Intel Xeon).", "optB88-vdW single point on a slab in our DFT code, with a search for lower electronic states (113 atoms): 379 s on 32 vCPUs (Intel Xeon).", "RPBE single point on a slab in our DFT code, with a search for lower electronic states (113 atoms): 117 s on 32 vCPUs (AMD EPYC)."]}